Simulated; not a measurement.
{"formula": "MnPd3", "space_group": "P6_3/mmc", "property": "relaxed structure and formation energy", "method": {"name": "r²SCAN", "program": "dft", "known_error": "On magnetic metals in our tests, it missed measured formation enthalpies by 0.08 eV per atom and volumes by 2% on average. Its competing phases and elements may have used any of our builds. Put on one zero, their energies agreed within 0.13 meV per atom in nine of ten, but about one magnetic run in fifty ended in another state."}, "notes": ["A learned potential took the relaxation's first steps, and DFT finished it. No distortion of lower symmetry was looked for, except any that an order of spins or orbitals brings, so the crystal may be unstable against one.", "The hull is built from a list of measured and predicted phases of these elements, in the same method. Most of those were relaxed by a learned potential and then loosely by DFT, which in a few left the potential's cell as it was.", "In our tests the cohesive energies of 22 transition metals missed by 0.4 eV per atom on average, and a compound carries its elements' errors in proportion.", "The states at the Fermi level are averaged over about 0.1 eV.", "The relaxed crystal is itself among the listed phases, one from the Materials Project.", "r²SCAN can give a metal moments that are too large, or that the real one lacks, and can choose the wrong order."], "values": {"formation_energy_eV_per_atom": -0.341, "energy_above_hull_meV_per_atom": 23, "cohesive_energy_eV_per_atom": 4.22, "band_gap_eV": 0.0, "states_at_fermi_level_per_eV_per_atom": 0.8, "unenhanced_sommerfeld_coefficient_mJ_per_K2_per_mol_of_atoms": 1.89, "density_g_per_cm3": 10.41, "volume_Å3_per_atom": 14.92, "magnetic_order": "ferromagnetic", "kind_of_order_is_decided_in_this_method": true, "net_moment_μB_per_formula_unit": 5.04, "dimensions_of_bonding": 3, "is_polar": false, "nearest_neighbours_Å": {"Mn–Pd": 2.75}, "neighbours": {"Mn": "12 Pd (6 at 2.75 and 6 at 2.77 Å) [anticuboctahedron]", "Pd": "4 Mn (2 at 2.75 and 2 at 2.77 Å) and 8 Pd (6 at 2.76 and 2 at 2.78 Å) [anticuboctahedron]"}, "shortest_distances_of_other_pairs_Å": {"Mn–Mn": 3.91}, "lowest_mixture_of_other_formulas": [{"formula": "Mn3Pd11", "space_group": "Cmmm", "share_of_atoms": 0.7, "formation_energy_eV_per_atom": -0.321, "structure_is_from": "our own calculations"}, {"formula": "MnPd2", "space_group": "Pnma", "share_of_atoms": 0.3, "formation_energy_eV_per_atom": -0.454, "structure_is_from": "the Materials Project"}], "energy_above_that_mixture_meV_per_atom": 19}, "measured": ["Measured on MnPd3 (I4/mmm): volume 14.83 Å³/atom (diffraction)."], "structure": {"cell": {"a": 5.539, "c": 4.493}, "sites": [["Mn", "2c", "1/3", "2/3", 0.25], ["Pd", "6h", 0.8326, 0.6652, 0.25]], "relaxed_in": "r²SCAN", "before_relaxation": {"source": "a calculated one from the Alexandria database", "space_group": "P6_3/mmc", "cell": {"a": 5.573, "c": 4.516}, "sites": [["Mn", "2c", "1/3", "2/3", 0.25], ["Pd", "6h", 0.8323, 0.6646, 0.25]]}}, "notes_on_the_results": {"notes": ["The formation energy is relative to antiferromagnetic δ-Mn (lower in r²SCAN than its usual form) and fcc Pd (ferromagnetic in r²SCAN, unlike the real metal; the moments lower that metal by about 10 meV per Pd atom).", "The crystal lies 23 meV per atom above another structure of this formula, a measured one (COD 1523902) in space group I4/mmm. That structure has a formation energy of −0.364 eV per atom and 14.9 Å³ per atom, and is listed with 8 atoms in its primitive cell. On its own mesh of k-points, that structure's gap is zero in r²SCAN."]}, "run_times": {"relaxation_and_ground_state": ["The learned potential PET-OMat, first guess at the structure, which DFT may not use (8 atoms): 9 s on 4 vCPUs (AMD EPYC).", "r²SCAN single point, 6 runs (8 atoms, spin-polarised): from 8 s (80 k-points) to 30 s (1,200 k-points) on 4 vCPUs (AMD EPYC), summing to 1.8 min.", "r²SCAN single point, 5 runs (16 atoms, spin-polarised): from 11 s (192 k-points, light settings) to 34 s (600 k-points) on 16 vCPUs (AMD EPYC), summing to 89 s.", "r²SCAN relaxation, 3 runs (spin-polarised): from 11 s (8 atoms, 441 k-points, 4 steps) to 26 s (16 atoms, 192 k-points, 5 steps) on 16 vCPUs (AMD EPYC), summing to 51 s.", "r²SCAN single point with band energies (8 atoms, 1,200 k-points, bands at 166 k-points, spin-polarised): 20 s on 16 vCPUs (AMD EPYC).", "Together these used 50 vCPU-minutes."]}}